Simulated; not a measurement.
{"material": "amorphous SiO₂/largely crystalline HfO₂ with an oxide layer of 50% Ce and 50% Y", "family": "dipole layers between amorphous silica and largely crystalline hafnia", "design": {"dopant": "Y", "codopant": "Ce", "share": 50}, "added_cations_1e14_per_cm2": {"Ce": 3.63, "Y": 3.63}, "method": "Learned potentials made this structure. NEP89 quenched the two films, and PET-MAD relaxed them, and then, with every mass set to 25 u, melted the middle of the stack at 5000 K, held it at 3200 K for 4.5 ps, cooled it to 1400 K in 9 ps and then to 100 K, and relaxed it. r²SCAN at 500 eV (PAW, Γ point, dipole correction) then relaxed it for up to 12 steps, towards 0.12 eV/Å. Atoms tagged 0 stayed where the potentials put them, and those tagged 2 moved as one body. The undoped stacks' and crystalline oxides' values were calculated beforehand in the DFT code, with the same PAW files. A threshold shift is the vacuum step of a blank, which is the same stack with a layer of HfO₂, less this stack's.", "check_against_measurements": "This method missed its check: for six elements, differences between mean shifts were 0.32 V off, where 0.25 was allowed and predicting no change gives 0.44. That supports a large change's direction, and not its size. The other quantities are unchecked. No measured shift was compared for Ce. Measured with Y alone, in other stacks: −0.14 V for 0.1 nm of its oxide, and −0.22 V for 0.7 nm (Zheng et al., IEEE Transactions on Electron Devices, 2022).", "limits": "There is no silicon channel, gate metal or fixed charge, and the layer was put at the interface by hand. The potentials have no explicit long-range electrostatics. PET-MAD's energies favour large dipoles more than r²SCAN's do, so it probably exaggerates differences between layers. The slab's free faces can set its gap. The melt's height is fixed by an assumed volume for each oxide, which the added thickness mostly repeats.", "note": "This is one small glass. Its step scatters from glass to glass by 0.6 to 1.2 V, depending on the layer, so only the mean of many is a prediction. A state's shares are as the DFT code divides it among the atoms, and another division would give other shares.", "zero_of_the_shifts": "The blank only adds HfO₂ to HfO₂, which should shift nothing, yet its vacuum step lies 0.26 ± 0.05 V from that of the stack with no layer, for an unknown cause. So the zero of these shifts is unsure by about that much, and those from the blank were mostly more negative than the measured ones.", "threshold_shift_of_all_cells_V": {"mean": -0.413, "standard_error": 0.062, "cells": 125, "mean_from_the_stack_with_no_layer": -0.145}, "r2SCAN": {"vacuum_step_hafnia_less_silica_eV": -1.661, "slab_gap_eV": 1.728, "highest_filled_state_shares": {"O": 0.82, "Si": 0.01, "Hf": 0.01, "Y": 0.02, "Ce": 0.15}, "lowest_empty_state_shares": {"O": 0.03, "Si": 0.0, "Hf": 0.0, "Y": 0.0, "Ce": 0.97}, "threshold_shift_V": 0.372, "largest_force_left_eV_per_angstrom": 0.091, "dopants": {"Ce": {"effective_coordination_number": 4.28, "oxygen_bond_angstrom": 2.176, "share_of_its_oxygens_on_Si": 0.38, "share_of_its_oxygens_on_Hf": 0.25}, "Y": {"effective_coordination_number": 4.73, "oxygen_bond_angstrom": 2.227, "share_of_its_oxygens_on_Si": 0.29, "share_of_its_oxygens_on_Hf": 0.41}}, "Si_O_Si_bridges": 42, "oxygens_on_one_Si": 12, "O_O_bonds": 0}, "structure_from_the_learned_potentials": {"cell_angstrom": [10.5, 10.5, 29.0], "elements": "O O O Si O Si Si Si Si O O O Si O O Si O O Si O Si O O Si O Si O Si O Si O O O O O Si O O Si O Si O O O O O O Si O O O O O O O Si O Si Si Si Si O Si O O O O O Si O O O O Hf O Hf Hf O O O O O O O O O Hf Hf O O O Hf O Hf O O O O Hf O Hf O O O Hf O Hf Hf O O O O Hf Hf Hf O Hf Hf O Hf O O O Hf Hf Hf O O O Hf O Hf O O O O O O O O Hf O O O O O O Y O Y O O O O Ce O O Y Ce Ce O O O O Y Ce", "tags": "1010011110010111110000110000100011111101010100100001000111101011010101002212212212222111212111222221221121112122122111121111221212211121211112221111111111111111111111", "positions_angstrom": [[2.901, 0.929, 16.39], [8.64, 5.703, 7.33], [2.632, 9.991, 8.912], [5.654, 4.928, 6.52], [6.681, 10.021, 8.629], [6.224, 1.042, 8.875], [0.519, 4.197, 11.886], [3.98, 6.388, 10.491], [1.672, 4.852, 9.06], [6.353, 4.644, 7.966], [8.553, 8.902, 7.211], [1.154, 2.633, 12.062], [1.719, 0.686, 8.311], [0.631, 10.489, 11.34], [7.392, 6.63, 11.785], [10.385, 9.203, 10.607], [5.22, 1.341, 10.121], [0.8, 8.442, 9.497], [2.967, 1.622, 5.742], [2.766, 3.223, 5.43], [8.082, 9.222, 8.709], [2.188, 3.916, 7.799], [7.686, 7.8, 9.405], [0.567, 1.568, 10.968], [8.873, 7.211, 5.182], [7.969, 4.474, 8.176], [9.904, 9.843, 5.17], [2.728, 4.519, 6.384], [9.519, 2.023, 10.889], [0.227, 0.651, 5.711], [0.451, 7.987, 6.552], [4.494, 1.259, 5.248], [7.012, 2.743, 11.62], [9.187, 9.868, 9.699], [8.272, 4.212, 9.75], [2.369, 8.431, 9.107], [1.285, 1.668, 9.514], [5.957, 8.778, 11.183], [8.563, 2.838, 5.788], [4.489, 2.877, 12.241], [8.208, 5.837, 5.759], [7.593, 1.743, 9.304], [2.876, 1.287, 7.336], [5.738, 0.516, 12.578], [8.455, 3.114, 7.402], [5.592, 3.574, 5.654], [9.499, 4.351, 12.371], [9.53, 8.482, 5.998], [0.432, 0.506, 7.327], [6.58, 5.996, 5.712], [1.726, 0.815, 5.049], [3.091, 5.298, 9.715], [4.114, 5.325, 6.645], [0.811, 6.047, 8.338], [7.326, 1.817, 5.373], [6.659, 7.424, 10.599], [5.042, 9.624, 15.672], [5.546, 1.836, 11.652], [3.736, 10.031, 16.455], [1.43, 6.865, 7.086], [5.531, 9.361, 12.65], [1.761, 5.754, 5.935], [8.171, 2.71, 10.423], [0.704, 4.35, 10.24], [8.563, 4.352, 5.103], [4.001, 8.975, 13.024], [5.712, 1.647, 7.487], [3.18, 7.814, 10.359], [5.797, 2.002, 5.916], [10.05, 8.163, 11.745], [2.737, 7.598, 7.716], [9.898, 2.016, 5.407], [8.195, 3.022, 22.137], [9.669, 10.021, 23.522], [9.294, 3.187, 18.267], [9.671, 3.021, 23.522], [1.832, 8.271, 22.419], [6.747, 8.312, 20.272], [0.465, 4.769, 23.889], [2.945, 6.521, 22.134], [6.694, 8.851, 13.677], [5.666, 6.523, 21.94], [8.524, 1.272, 23.95], [3.273, 4.771, 23.948], [8.193, 6.524, 22.138], [1.533, 5.175, 12.692], [5.403, 2.942, 19.868], [2.622, 8.332, 18.473], [0.464, 8.272, 23.892], [6.683, 6.591, 18.35], [5.665, 10.021, 21.941], [5.566, 10.056, 19.761], [6.73, 2.981, 18.35], [0.166, 6.463, 19.819], [0.418, 3.02, 21.934], [5.713, 1.271, 23.897], [2.947, 3.021, 22.134], [8.524, 8.273, 23.951], [4.419, 3.02, 23.524], [7.031, 10.094, 18.336], [7.082, 1.272, 22.426], [3.272, 1.272, 23.947], [1.6, 3.061, 18.249], [2.642, 8.788, 16.44], [7.084, 4.772, 22.424], [9.552, 1.131, 19.771], [5.482, 6.482, 19.905], [0.1, 9.882, 19.826], [0.416, 10.02, 21.935], [4.273, 4.826, 19.912], [0.416, 6.522, 21.935], [8.525, 4.774, 23.949], [8.111, 8.182, 18.514], [7.08, 8.273, 22.427], [1.834, 4.77, 22.419], [1.558, 1.371, 20.277], [2.9, 4.708, 18.429], [2.78, 1.343, 18.565], [9.553, 4.782, 20.15], [4.416, 10.021, 23.525], [1.534, 8.277, 20.241], [6.816, 4.752, 20.265], [1.57, 4.751, 20.241], [8.081, 4.796, 18.567], [1.833, 1.272, 22.418], [9.669, 6.522, 23.522], [9.456, 8.198, 20.194], [5.713, 4.771, 23.894], [4.124, 2.911, 18.174], [4.416, 6.52, 23.524], [5.668, 3.02, 21.94], [8.161, 1.448, 18.356], [7.266, 4.822, 16.642], [9.812, 9.18, 17.97], [3.271, 8.271, 23.946], [4.258, 8.04, 19.582], [0.464, 1.272, 23.89], [6.775, 1.27, 20.277], [7.88, 6.273, 14.446], [1.556, 10.128, 18.402], [0.209, 3.066, 19.792], [2.944, 10.022, 22.134], [8.193, 10.022, 22.138], [5.712, 8.271, 23.899], [9.087, 9.845, 14.616], [5.472, 6.526, 9.909], [3.228, 6.241, 14.571], [0.182, 9.892, 16.123], [4.076, 6.068, 12.062], [5.544, 3.472, 16.452], [1.76, 6.497, 18.322], [4.264, 1.207, 20.024], [7.571, 8.192, 16.479], [9.276, 6.439, 18.275], [3.584, 4.469, 13.45], [0.638, 8.236, 14.463], [4.259, 5.35, 17.118], [7.466, 4.821, 12.912], [7.182, 10.338, 15.492], [2.29, 7.658, 13.402], [6.414, 1.668, 15.786], [5.58, 4.598, 14.396], [4.135, 10.069, 18.12], [9.022, 0.844, 16.724], [8.854, 8.001, 13.492], [6.33, 6.581, 15.838]]}, "structure_after_r2SCAN": {"cell_angstrom": [10.5, 10.5, 29.0], "elements": "O O O Si O Si Si Si Si O O O Si O O Si O O Si O Si O O Si O Si O Si O Si O O O O O Si O O Si O Si O O O O O O Si O O O O O O O Si O Si Si Si Si O Si O O O O O Si O O O O Hf O Hf Hf O O O O O O O O O Hf Hf O O O Hf O Hf O O O O Hf O Hf O O O Hf O Hf Hf O O O O Hf Hf Hf O Hf Hf O Hf O O O Hf Hf Hf O O O Hf O Hf O O O O O O O O Hf O O O O O O Y O Y O O O O Ce O O Y Ce Ce O O O O Y Ce", "tags": "1010011110010111110000110000100011111101010100100001000111101011010101002212212212222111212111222221221121112122122111121111221212211121211112221111111111111111111111", "positions_angstrom": [[3.033, 0.949, 16.381], [8.64, 5.703, 7.33], [2.627, 9.993, 8.919], [5.654, 4.928, 6.52], [6.681, 10.021, 8.629], [6.232, 1.041, 8.869], [0.578, 4.178, 11.88], [4.004, 6.398, 10.481], [1.684, 4.857, 9.054], [6.353, 4.644, 7.966], [8.553, 8.902, 7.211], [1.18, 2.606, 12.058], [1.719, 0.686, 8.311], [0.644, 10.473, 11.34], [7.423, 6.579, 11.773], [10.391, 9.191, 10.604], [5.25, 1.316, 10.138], [0.82, 8.416, 9.519], [2.967, 1.622, 5.742], [2.766, 3.223, 5.43], [8.082, 9.222, 8.709], [2.188, 3.916, 7.799], [7.701, 7.797, 9.408], [0.576, 1.551, 10.965], [8.873, 7.211, 5.182], [7.969, 4.474, 8.176], [9.904, 9.843, 5.17], [2.728, 4.519, 6.384], [9.532, 2.011, 10.889], [0.227, 0.651, 5.711], [0.451, 7.987, 6.552], [4.494, 1.259, 5.248], [7.048, 2.71, 11.625], [9.198, 9.861, 9.698], [8.278, 4.199, 9.751], [2.381, 8.43, 9.105], [1.29, 1.666, 9.514], [5.999, 8.74, 11.215], [8.563, 2.838, 5.788], [4.524, 2.809, 12.267], [8.208, 5.837, 5.759], [7.608, 1.733, 9.291], [2.876, 1.287, 7.336], [5.827, 0.478, 12.596], [8.455, 3.114, 7.402], [5.592, 3.574, 5.654], [9.574, 4.334, 12.4], [9.53, 8.482, 5.998], [0.432, 0.506, 7.327], [6.58, 5.996, 5.712], [1.726, 0.815, 5.049], [3.098, 5.31, 9.722], [4.114, 5.325, 6.645], [0.811, 6.047, 8.338], [7.326, 1.817, 5.373], [6.691, 7.394, 10.602], [5.194, 9.678, 15.674], [5.598, 1.792, 11.665], [3.866, 10.053, 16.435], [1.43, 6.865, 7.086], [5.613, 9.325, 12.688], [1.761, 5.754, 5.935], [8.189, 2.692, 10.406], [0.73, 4.339, 10.24], [8.563, 4.352, 5.103], [4.091, 8.946, 13.098], [5.712, 1.647, 7.487], [3.216, 7.829, 10.354], [5.797, 2.002, 5.916], [10.05, 8.16, 11.748], [2.737, 7.598, 7.716], [9.898, 2.016, 5.407], [8.31, 3.036, 22.105], [9.784, 10.035, 23.489], [9.412, 3.198, 18.242], [9.786, 3.035, 23.489], [1.946, 8.285, 22.386], [6.869, 8.322, 20.241], [0.58, 4.783, 23.857], [3.06, 6.535, 22.102], [6.79, 8.808, 13.696], [5.78, 6.537, 21.908], [8.638, 1.286, 23.918], [3.387, 4.785, 23.916], [8.308, 6.538, 22.106], [1.608, 5.158, 12.665], [5.524, 2.959, 19.842], [2.747, 8.343, 18.439], [0.579, 8.286, 23.86], [6.82, 6.624, 18.312], [5.779, 10.035, 21.908], [5.698, 10.066, 19.728], [6.85, 2.998, 18.329], [0.29, 6.481, 19.784], [0.533, 3.034, 21.901], [5.828, 1.285, 23.865], [3.062, 3.035, 22.101], [8.639, 8.287, 23.918], [4.533, 3.034, 23.492], [7.156, 10.104, 18.305], [7.197, 1.286, 22.393], [3.386, 1.286, 23.915], [1.724, 3.083, 18.225], [2.784, 8.804, 16.406], [7.198, 4.786, 22.392], [9.682, 1.14, 19.734], [5.609, 6.496, 19.867], [0.231, 9.892, 19.793], [0.53, 10.034, 21.902], [4.39, 4.844, 19.915], [0.531, 6.536, 21.903], [8.64, 4.788, 23.917], [8.249, 8.196, 18.482], [7.195, 8.287, 22.395], [1.949, 4.784, 22.386], [1.683, 1.391, 20.244], [3.027, 4.731, 18.428], [2.908, 1.358, 18.542], [9.678, 4.8, 20.115], [4.53, 10.035, 23.492], [1.659, 8.295, 20.205], [6.941, 4.775, 20.228], [1.693, 4.766, 20.212], [8.209, 4.813, 18.537], [1.948, 1.286, 22.385], [9.784, 6.536, 23.489], [9.574, 8.216, 20.168], [5.828, 4.784, 23.862], [4.242, 2.943, 18.156], [4.531, 6.534, 23.492], [5.783, 3.034, 21.907], [8.28, 1.465, 18.342], [7.378, 4.843, 16.62], [9.967, 9.169, 17.939], [3.386, 8.285, 23.914], [4.38, 8.045, 19.542], [0.579, 1.286, 23.857], [6.902, 1.284, 20.242], [7.973, 6.236, 14.434], [1.693, 10.145, 18.377], [0.332, 3.078, 19.756], [3.058, 10.036, 22.102], [8.308, 10.036, 22.105], [5.827, 8.285, 23.867], [9.233, 9.9, 14.533], [5.496, 6.515, 9.9], [3.25, 6.19, 14.57], [0.286, 9.896, 16.071], [4.116, 6.08, 12.058], [5.668, 3.492, 16.438], [1.885, 6.512, 18.298], [4.393, 1.219, 19.991], [7.743, 8.205, 16.427], [9.407, 6.453, 18.242], [3.655, 4.455, 13.417], [0.712, 8.171, 14.49], [4.42, 5.423, 17.168], [7.543, 4.793, 12.912], [7.328, 10.387, 15.451], [2.356, 7.629, 13.396], [6.59, 1.755, 15.727], [5.649, 4.594, 14.389], [4.265, 10.078, 18.096], [9.135, 0.822, 16.717], [8.956, 7.986, 13.54], [6.44, 6.62, 15.829]]}, "run_times": ["melt and quench of 2 cells with the learned potential PET-MAD, 64 runs (166 atoms): 2,122 to 6,489 s each on 4 vCPUs (AMD EPYC, Intel Xeon).", "r²SCAN relaxation, 128 runs (166 atoms): 437 to 18,633 s each on 16 vCPUs (AMD EPYC, Intel Xeon).", "HSE06 single point, 4 runs (166 atoms): 492 to 839 s each on 16 vCPUs (AMD EPYC)."]}